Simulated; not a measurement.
{"what": "Modifying a surface, as before an etch: OH replaced by F, on hydroxylated α-Al₂O₃(0001), with 15.3 bridging OH per nm²", "coverage": "21 exchanges in the cell, which is 15.3 per nm², or 3 for each (1×1) cell of the unreconstructed face", "series": "The coverage changes, through 1, 7, 14 and 21 in the cell.", "method": "Plane-wave PAW DFT in our DFT code, with a smooth cutoff centred on 570 eV, a Γ-centred 2×2 mesh, a dipole correction, and Gaussian smearing of 0.02 eV, extrapolated to zero. Slabs and gases were relaxed in r²SCAN+rVV10. RPBE, rev-vdW-DF2 and HSE06 are single points on the r²SCAN+rVV10 structures and lattice, and of those only rev-vdW-DF2 has dispersion. The cell keeps the untreated lattice, so a modified layer can be strained. Energies have no zero-point, thermal or spin–orbit terms, and none is a barrier. Each slab's energy had a search for lower electronic states, spin-polarised ones included (a lighter one in HSE06). Each gas is the lowest of a few shapes, in each functional's own lowest spin, which needn't be the measured ground state.", "starting_surface": "Al₄₉H₂₁O₈₄, over 137.0 Å². The slab was cut from the bulk crystal, with 4 Al–O₃–Al layers, of which the lowest is held. Each outer Al was replaced by three H. Its back is bare and relaxed.", "search": "Basin hopping with short anneals, on the learned potentials PET-MAD-XS and PET-MAD-S (1.6), which have no spin, tried 81,208 structures, with the added atoms on the surface, in its bonds and beneath it. The lowest structures with other added elements were also tried here, first on a learned potential. The surface's own atoms could move, but none was added or lost beyond the exchange, which fixes only the net composition. A structure didn't count if a molecule had come off (but for a hydride that hydrogen bonds hold), if two like added atoms had bonded, if one lay among the held atoms, or if it stood over 6 Å above the starting top. DFT calculated 16 of them and relaxed 2, with PET-MAD-S choosing the optimiser's steps. The lowest in this cell needn't be the real surface's form, nor one that it can reach.", "known_errors": "This surface's values haven't been checked against measurements. On elemental metals, r²SCAN+rVV10 overbound 14 measured adatoms by a mean 12% of their bonds (0.41 eV), and RPBE erred by 5%. Against nine measured enthalpies of reactions among main-group gases, the bare electronic energies were off by a mean 2% (0.16 eV) in r²SCAN+rVV10, 8% in RPBE, 5% in rev-vdW-DF2 and 2% in HSE06. Against four of tungsten's fluorides, which also lack spin–orbit coupling, r²SCAN+rVV10 overbound by a mean 7% (0.9 eV). Removal energies haven't been checked against measurements, and aren't etch rates. They can jump by several eV between coverages, with how well the hole heals. Of about 1,600 whose remaining atoms another calculation also reached, a fifth were over 10% lower with the rest in its lowest known form. RPBE's removal energies can be far below the others'. In one test each on Si, TiN and HfO₂, relaxing the slabs in RPBE at its own volume raised them by 1, 5 and 19% (up to 0.65 eV), which closed under a fifth of that difference. A second search, twice as hard and from another seed, ended over 0.05 eV a cell above or below the first in 3 of 78 plain overlayers, and in 33 of 76 rebuilt layers. Those 33 differed by a median 3% of the mean reaction energy (0.04 eV), and four by over 10%. On the same structures and one k-point, VASP differed from our DFT code by a mean 0.7% in both 173 reaction energies (0.01 eV) and 100 removal energies (0.03 eV).", "lowest_structure_in_r²SCAN+rVV10": "The added atoms lie on the surface, and break none of its back bonds.", "reaction_energies_eV (negative is downhill)": [{"reaction": "OH(surface) + HF(g) → F(surface) + H₂O(g)", "mean_from_the_starting_surface": {"r²SCAN+rVV10": -0.47, "RPBE": -0.57, "rev-vdW-DF2": -0.43, "HSE06": -0.49}, "methods_on_its_sign": "they agree", "mean_from_14_to_21_in_the_cell": {"r²SCAN+rVV10": -0.3, "RPBE": -0.42, "rev-vdW-DF2": -0.27, "HSE06": -0.33}}, {"reaction": "OH(surface) + 1/2 F₂(g) → F(surface) + 1/2 O₂(g) + 1/2 H₂(g)", "mean_from_the_starting_surface": {"r²SCAN+rVV10": -0.8, "RPBE": -0.91, "rev-vdW-DF2": -0.72, "HSE06": -0.78}, "methods_on_its_sign": "they agree"}], "taking_off_an_atom": {"about": "The energy to take one atom of the surface into the gas, alone or with ligands from within 5 Å. PET-MAD-S ranked up to 12 unlike atoms that have enough within that reach, mostly with only their own and the nearest others, and DFT relaxed what the easiest of those left behind. That had no further search, so each value is an upper bound on its reaction's energy in this cell. A lone atom was taken from a modified site. Bonds and moves are net changes, since a like atom can drop into the hole. Only these products were tried.", "from_this_surface": [{"leaves_as": "AlF₃(g)", "its_unpaired_electrons_in_r²SCAN+rVV10": 0, "energy_eV": {"r²SCAN+rVV10": 4.73, "RPBE": 2.34, "rev-vdW-DF2": 3.89, "HSE06": 3.67}, "methods_on_the_sign": "they agree", "bonds_cut": {"Al–O": 3, "Al–F": 3}, "its_ligands": "It had 3 of its 3 ligands already.", "atoms_tried": 3, "largest_move_of_the_rest_Å": 0.3}]}, "the_modified_layer": {"about": "All in r²SCAN+rVV10, as means over each group. For the surface's own atoms, two numbers are the values before and after the modification. Bonds are judged by distance. A back bond joins two of the starting surface's atoms, other than H and terminal groups, and counts as broken once it's 25% longer or another atom has gone into it. ICOHP (more negative for a stronger covalent bond, and not a bond energy) and the bond order ICOBI come from our DFT code's own, still provisional projection, and compare only between bonds of the same elements. Bader's charges are left out where their basins are in doubt. Löwdin's depend on the projection, and show only trends.", "added_atoms": [{"atoms": "21 F, bonded to 2 Al", "height_over_those_Å": 0.99, "Bader_charge_e": -0.89, "Löwdin_charge_e": -0.46, "F–Al": {"length_Å": 1.801, "range_Å": [1.75, 1.85], "ICOHP_eV": -5.29, "ICOBI": 0.37}}], "lowest_and_highest_added_atom_over_the_starting_top_Å": [-0.94, -0.94], "mean_distance_to_the_nearest_like_added_atom_Å": {"F": 2.5}, "the_surface's_atoms": [{"atoms": "14 Al, bonded to 3 F of the added atoms", "rise_Å": -0.01, "Bader_charge_e": [2.6, 2.62], "change_of_Löwdin_charge_e": 0.13, "back_bonds_an_atom": {"before": 6.0, "kept": 3.0, "lost_in_the_exchange": 3.0}, "kept_back_bonds": {"to": "O", "length_Å": [1.909, 1.905], "ICOHP_eV": [-4.6, -4.57], "ICOBI": [0.385, 0.387]}}], "broken_back_bonds_in_the_cell": 0}, "levels_eV": {"about": "The edges are the highest filled and lowest empty levels on the mesh, from the vacuum over the top face. The whole slab's are often states of its untreated back. They are a thin slab's, which may be surface states, and aren't the bulk's ionisation energy or electron affinity.", "edges": {"r²SCAN+rVV10": {"before": {"whole_slab": [-5.57, -0.57]}, "after": {"whole_slab": [-9.02, -3.53]}}, "HSE06": {"before": {"whole_slab": [-6.32, -0.63]}, "after": {"whole_slab": [-9.91, -3.6]}}}, "rise_of_the_vacuum_level_over_the_held_atoms'_potential": {"r²SCAN+rVV10": 3.44, "RPBE": 3.31, "rev-vdW-DF2": 3.32, "HSE06": 3.57}}, "other_structures": {"others_that_r²SCAN+rVV10_relaxed_to_within_0.01_to_0.2_eV_a_cell": 0, "some_with_other_sites_or_bonds (which needn't be the next lowest)": [{"r²SCAN+rVV10_energy_above_this_one_eV_a_cell": 2.4, "added_atoms": "20 F bonded to 2 Al; 1 F bonded to 4 Al, with at least one of those over 0.6 Å above it. Broken bonds of the surface's own: 0."}]}, "structure": {"about": "Relaxed in r²SCAN+rVV10, in Cartesian Å, and without its 70 deepest atoms.", "cell": [[12.576, 0.0, 0.0], [-6.288, 10.891, 0.0], [0.0, 0.0, 27.0]], "added": ["F -0.49 1.47 8.53", "F 2.56 1.95 8.53", "F 3.11 4.58 8.53", "F 1.67 6.62 8.53", "F 2.21 9.25 8.53", "F 7.60 3.03 8.53", "F 6.70 7.69 8.53", "F 5.26 9.73 8.53", "F -1.93 3.51 8.53", "F -1.39 6.14 8.53", "F -2.82 8.18 8.53", "F -2.28 10.81 8.53", "F -0.28 9.02 8.53", "F 7.06 0.40 8.53", "F 6.16 5.07 8.53", "F -4.77 10.58 8.53", "F 0.62 4.35 8.53", "F 5.11 2.80 8.53", "F 4.21 7.47 8.53", "F 9.60 1.24 8.53", "F 8.70 5.91 8.53"], "others": ["Al 0.00 0.00 7.71", "Al -1.80 9.34 7.71", "Al 3.59 3.11 7.71", "Al -0.90 4.67 7.71", "Al 2.70 7.78 7.71", "Al 8.09 1.56 7.71", "Al 7.19 6.22 7.71", "Al 2.70 0.52 7.38", "Al 1.80 5.19 7.38", "Al 0.90 9.85 7.38", "Al 5.39 8.30 7.38", "Al 10.78 2.07 7.38", "Al 6.29 3.63 7.38", "Al -2.69 6.74 7.38", "O 1.31 8.26 6.46", "O 3.88 1.67 6.46", "O -0.69 10.30 6.46", "O 6.70 2.03 6.46", "O 5.80 6.70 6.46", "O -0.62 3.22 6.46", "O 1.11 0.97 6.46", "O 2.20 3.59 6.46", "O -1.51 7.89 6.46", "O 0.21 5.63 6.46", "O 2.98 6.34 6.46", "O 8.37 0.11 6.46", "O 11.19 0.48 6.46", "O 7.47 4.78 6.46", "O 9.19 2.52 6.46", "O -2.29 5.15 6.46", "O 6.57 9.45 6.46", "O -3.19 9.81 6.46", "O 4.70 4.08 6.46", "O 3.81 8.74 6.46", "O 8.30 7.19 6.46", "Al 0.00 7.26 5.62", "Al 5.39 1.04 5.62", "Al 8.98 4.15 5.62", "Al -4.49 8.82 5.62", "Al 0.90 2.59 5.62", "Al 4.49 5.70 5.62", "Al 3.59 10.37 5.62"]}, "run_times": ["r²SCAN+rVV10 relaxation of the starting surface in our DFT code, with other functionals' single points (154 atoms): 401 s on 16 vCPUs (AMD EPYC).", "r²SCAN+rVV10 relaxations of a gas in our DFT code, with other functionals' single points, 6 runs (2 to 4 atoms): 29 to 1,851 s each on 8 vCPUs (AMD EPYC).", "r²SCAN+rVV10 relaxations with the treatment undone, in our DFT code (154 atoms): 329 s on 16 vCPUs (AMD EPYC).", "HSE06 single points in our DFT code, from r²SCAN+rVV10's states (154 atoms): 37 s on one H100.", "basin hopping on the learned potentials PET-MAD-XS and PET-MAD-S (1.6), 2 runs (133 atoms): 7,488 to 9,722 s each on 16 vCPUs (AMD EPYC, Intel Xeon).", "r²SCAN+rVV10 relaxations of a coverage's candidates in our DFT code, with other functionals' single points (133 atoms): 998 s on 16 vCPUs (AMD EPYC).", "relaxations with a learned potential, and not DFT (133 atoms): 1 s on one shared H100.", "r²SCAN+rVV10 relaxations of the surfaces that products leave behind, in our DFT code, with other functionals' single points (129 atoms): 370 s on 16 vCPUs (AMD EPYC).", "HSE06 single points in our DFT code, from r²SCAN+rVV10's states (133 atoms): 45 s on one H200."]}